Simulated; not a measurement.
{"formula": "C5H5CuN3O5", "space_group": "Pnma", "property": "electric field gradients and quadrupole couplings", "method": {"name": "r²SCAN+rVV10", "program": "dft", "known_error": "In our tests on 74 crystals, none a known magnet or with a U, 83 quadrupole couplings lay typically 10% from the measured ones, but small ones can be far off, and in four salts with nearly degenerate d orbitals Fe's Mössbauer splittings were mostly 1.6 to 3 times too large."}, "notes": ["The gradients are for atoms at rest. Vzz is the tensor's principal value of largest size. A coupling is the size of eQVzz/h, for the isotope's tabulated quadrupole moment Q (Stone, IAEA, INDC(NDS)-0833, 2021). A site's number counts its element's sites in the structure's order.", "The gradients are those of the magnetic state, whose order, uneven filling of the orbitals or slight distortion can give a site a gradient or an asymmetry that the structure's symmetry forbids. Where it makes a site's atoms differ, the largest is given. An NQR line leaves out the hyperfine field of that order, which would split it.", "Our tests had no ²H, and no ¹⁴N in a molecule. Where water or a CH₃, NH₃ or NH₄ group turns, a measured coupling is an average, and can be far smaller.", "The remaining notes are on the crystal's structure and ground state.", "Without a U, the gap in r²SCAN+rVV10 of a compound with moments on an open d shell can be several times too narrow.", "r²SCAN+rVV10 can choose the wrong magnetic order, or give one to a crystal that really has none."], "caution": "Some of these results are doubtful; see the notes after them.", "values": {"sites": {"Cu": {"Vzz_1e21_V_per_m2": -11.9, "asymmetry": 0.06, "Vzz_axis": "at 88° to its shortest bond (to O)", "isotope": "63Cu", "quadrupole_coupling_size_MHz": 63.5, "highest_NQR_line_MHz": 31.8}, "C1": {"Vzz_1e21_V_per_m2": 4.32, "asymmetry": 0.66}, "C2": {"Vzz_1e21_V_per_m2": 2.98, "asymmetry": 0.97}, "C3": {"Vzz_1e21_V_per_m2": 3.4, "asymmetry": 0.87}, "O1": {"Vzz_1e21_V_per_m2": 21.2, "asymmetry": 0.92, "isotope": "17O", "quadrupole_coupling_size_MHz": 13.1, "highest_NQR_line_MHz": 3.52}, "O2": {"Vzz_1e21_V_per_m2": 21.1, "asymmetry": 0.96, "isotope": "17O", "quadrupole_coupling_size_MHz": 13.1, "highest_NQR_line_MHz": 3.48}, "O3": {"Vzz_1e21_V_per_m2": 9.52, "asymmetry": 0.96, "isotope": "17O", "quadrupole_coupling_size_MHz": 5.89, "highest_NQR_line_MHz": 1.57}, "O4": {"Vzz_1e21_V_per_m2": 22.0, "asymmetry": 0.63, "isotope": "17O", "quadrupole_coupling_size_MHz": 13.6, "highest_NQR_line_MHz": 3.83}, "O5": {"Vzz_1e21_V_per_m2": -8.44, "asymmetry": 0.93, "isotope": "17O", "quadrupole_coupling_size_MHz": 5.22, "highest_NQR_line_MHz": 1.4}, "N1": {"Vzz_1e21_V_per_m2": 0.39, "asymmetry": 0.28, "isotope": "14N", "quadrupole_coupling_size_MHz": 0.191, "highest_NQR_line_MHz": 0.156}, "N2": {"Vzz_1e21_V_per_m2": -6.75, "asymmetry": 0.42, "isotope": "14N", "quadrupole_coupling_size_MHz": 3.34, "highest_NQR_line_MHz": 2.85}, "H1": {"Vzz_1e21_V_per_m2": 2.37, "asymmetry": 0.01, "isotope": "2H", "quadrupole_coupling_size_MHz": 0.164, "highest_NQR_line_MHz": 0.124}, "H2": {"Vzz_1e21_V_per_m2": 2.74, "asymmetry": 0.06, "isotope": "2H", "quadrupole_coupling_size_MHz": 0.19, "highest_NQR_line_MHz": 0.145}, "H3": {"Vzz_1e21_V_per_m2": 2.75, "asymmetry": 0.06, "isotope": "2H", "quadrupole_coupling_size_MHz": 0.19, "highest_NQR_line_MHz": 0.145}}}, "structure": {"cell": {"a": 7.657, "b": 6.66, "c": 14.728}, "sites": [["Cu", "4c", 0.1162, 0.25, 0.1796], ["C", "4c", 0.2837, 0.25, 0.3598], ["C", "8d", 0.0685, 0.6462, 0.2608], ["C", "8d", 0.1294, 0.6459, 0.1075], ["O", "4c", 0.0192, 0.25, 0.5317], ["O", "4c", 0.2361, 0.25, 0.9574], ["O", "4c", 0.2959, 0.25, 0.2741], ["O", "4c", 0.3607, 0.25, 0.0905], ["O", "4c", 0.418, 0.25, 0.4088], ["N", "4c", 0.3717, 0.25, 0.0041], ["N", "8d", 0.1017, 0.5449, 0.1841], ["H", "4c", 0.1553, 0.25, 0.3933], ["H", "8d", 0.0421, 0.5627, 0.3224], ["H", "8d", 0.1515, 0.5612, 0.046]], "relaxed_in": "r²SCAN+rVV10", "starting_structure": "a measured one from the Crystallography Open Database"}, "ground_state": {"method": "r²SCAN+rVV10", "program": "dft", "energy_above_hull_meV_per_atom": 424, "magnetic_order": "antiferromagnetic"}, "notes_on_the_results": {"notes": ["Among the atoms of Cu, Vzz lies along 2 different directions.", "By Löwdin's projections, Cu's d orbitals hold 9.31 electrons, and dxy + dx²−y² − (dxz + dyz)/2 − dz² is −0.58, with z along the axis of Vzz. These counts move charge from anions to cations, so they compare only between sites with like neighbours, and to about 0.03 electron. A positive imbalance makes Vzz more positive, but uneven p orbitals, which aren't counted, often outweigh it.", "Where the asymmetry is near 1, Vzz's sign and axis say little."]}, "run_times": {"this_property": ["r²SCAN+rVV10 single point with electric field gradients (152 atoms, 32 k-points, spin-polarised): 4.8 min on 16 vCPUs (AMD EPYC).", "r²SCAN+rVV10 single point (152 atoms, 32 k-points, spin-polarised): 4.9 min on 16 vCPUs (AMD EPYC).", "Together these used 2.6 vCPU-hours."]}}